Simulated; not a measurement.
{"formula": "RbK2AlF6", "space_group": "P2_1/c", "property": "refractive index and optical absorption", "method": {"name": "r²SCAN by independent particles, moved to HSE06's gap, without excitons, local fields, phonons or spin–orbit coupling", "program": "dft", "known_error": "In our tests on 54 crystals with direct gaps over 1.2 eV, it missed the refractive index measured below the gap by 3% on average, while Abbe numbers were about a quarter too high, and absorption near the edge was often only half the measured."}, "notes": ["The onsets rest on HSE06's gap, which is too narrow in such halides, and leave out excitons, which lower a real edge and so take back part of that error. In our tests on five, that gap lay from 1.5 eV under the measured edge of absorption to 0.3 above it.", "The remaining notes are on the crystal's structure and ground state.", "The gap of a halide in r²SCAN is typically 25 to 35% too narrow, by our tests."], "values": {"refractive_index_at_long_wavelengths": 1.39, "electronic_permittivity": 1.93, "refractive_index_at_589_nm": 1.39, "birefringence_at_long_wavelengths": 0.002, "birefringence_at_589_nm": 0.002, "abbe_number": 120, "onset_of_direct_absorption_at_1_per_μm_eV": 9.17, "onset_above_band_gap_eV": 0.52, "onset_of_direct_absorption_at_10_per_μm_eV": 9.71, "direct_absorption_at_589_nm_per_μm": 0, "efficiency_of_an_ideal_solar_cell_0.5_μm_thick_by_direct_absorption_percent": 0.0}, "structure": {"cell": {"a": 6.027, "b": 6.322, "c": 10.46, "beta": 124.88}, "sites": [["Rb", "2a", 0, 0, 0], ["K", "4e", 0.2298, 0.0496, 0.7457], ["Al", "2d", 0.5, 0, 0.5], ["F", "4e", 0.2164, 0.1582, 0.4615], ["F", "4e", 0.2834, 0.7352, 0.929], ["F", "4e", 0.4057, 0.0555, 0.3045]], "relaxed_in": "r²SCAN", "starting_structure": "a calculated one from the Alexandria database"}, "ground_state": {"method": "r²SCAN", "program": "dft", "energy_above_hull_meV_per_atom": 32, "magnetic_order": "none"}, "notes_on_the_results": {"notes": ["Every transition is moved up by 1.35 eV, which makes the least direct gap 8.76 eV, as in HSE06. The band gap in HSE06 is 8.65 eV, and without phonons nothing is absorbed between the two.", "The transition across r²SCAN's least direct gap, at Γ, is forbidden or nearly so: its Kane energy 2|p|²/m is under 0.01 eV. The first transition at that point whose mean Kane energy is 1 eV or more lies 0.41 eV higher.", "Direct absorption that is under 1 per μm, but can still matter in a thick piece, begins at the least direct gap of 8.76 eV.", "The polarisations' onsets lie close together: their spread, from where one reaches 1 per μm to where all do, is 0.05 eV.", "Up to 16 eV, the mean ε₂, smoothed by 0.1 eV, has a peak of 1.6 at 13.3 eV."]}, "run_times": {"this_property": ["HSE06 single point with band energies (20 atoms, 18 k-points, bands at 7 k-points): 13 s on 16 vCPUs (AMD EPYC).", "r²SCAN single point with independent-particle optics (20 atoms, 60 k-points, 149 bands, k·p interpolation between the k-points): 2.4 min on 4 vCPUs (Intel Xeon).", "r²SCAN single point with independent-particle optics (20 atoms, 60 k-points, 1 k-point for the optics, 49 empty bands): 45 s on 4 vCPUs (Intel Xeon).", "Together these used 16 vCPU-minutes."]}}